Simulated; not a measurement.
{"formula": "RbCaUBr6", "space_group": "P-31c", "property": "Bader charges", "method": {"name": "r²SCAN+U (U = 1 eV on uranium), with Bader's analysis of the density", "program": "our DFT code", "known_error": "In our tests on over 100 crystals, our DFT code's and VASP's mean charges of an element differed by 0.01 e in the median, and by about 0.3 e at most, in perchlorates, where our DFT code's match a calculation with all the electrons."}, "notes": ["A Bader charge is not an oxidation state: in a salt it's usually smaller, and in an alloy it also counts how the atoms share the space.", "Our own script averages the atoms' charges, and gives any maximum of the density on a bond between two like atoms of a non-metal or metalloid to those atoms.", "The values leave out spin–orbit coupling.", "The remaining notes are on the crystal's structure and ground state.", "The ground state's moments on uranium are the spins alone, without the orbital moments that spin–orbit coupling brings. The real moments on uranium, and their order, may be quite different, or they may vanish.", "In our tests on UO₂, CeO₂ and CeF₃, the gap in r²SCAN+U was about 1 to 3 eV too narrow (against the measured gaps in Chen and Kaltsoyannis, J. Phys. Chem. C 126, 11426, 2022; Lukens et al., Chemical Science, 2023; and Itoh et al., Journal of Luminescence, 2009).", "With spin–orbit coupling a gap in r²SCAN+U is usually too narrow, so it needn't be nearer the real one than the gap without.", "r²SCAN+U can choose the wrong magnetic order, or give one to a crystal that really has none."], "caution": "The crystal's structure or ground state is in some doubt; see the notes after the results.", "values": {"mean_charges_e": {"Rb": 0.88, "Ca": 1.57, "U": 2.03, "Br": -0.75}, "mean_basin_volumes_Å3": {"Rb": 30.8, "Ca": 13.9, "U": 23.0, "Br": 45.1}}, "structure": {"cell": {"a": 7.588, "c": 14.674}, "sites": [["Rb", "2b", 0, 0, 0], ["Ca", "2c", "1/3", "2/3", 0.25], ["U", "2d", "2/3", "1/3", 0.25], ["Br", "12i", 0.0029, 0.3732, 0.1368]], "relaxed_in": "r²SCAN+U (U = 1 eV on uranium)", "starting_structure": "a calculated one from the Alexandria database"}, "ground_state": {"method": "r²SCAN+U", "program": "our DFT code", "energy_above_hull_meV_per_atom": 16, "magnetic_order": "ferromagnetic", "kind_of_order_is_decided_in_this_method": false}, "notes_on_the_results": {"notes": ["The basins leave out 7% of the cell, where the density is under 0.001 electrons per bohr³.", "The remaining notes are on the crystal's structure and ground state.", "The magnetic order is undecided, since the lowest states are too close to rank with confidence. The spins lie 7.6 Å or more apart and hardly couple, so they would be paramagnetic at all but the lowest temperatures."]}, "run_times": {"this_property": ["Our DFT code, r²SCAN+U single point with Bader charges (18 atoms, 75 k-points, spin-polarised): 45 s on 16 vCPUs (Intel Xeon)."]}}